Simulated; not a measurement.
{"formula": "K3IBr2", "space_group": "P-3m1", "property": "Bader charges", "method": {"name": "r²SCAN+rVV10, with Bader's analysis of the density", "program": "our DFT code", "known_error": "In our tests on over 100 crystals, our DFT code's and VASP's mean charges of an element differed by 0.01 e in the median, and by about 0.3 e at most, in perchlorates, where our DFT code's match a calculation with all the electrons."}, "notes": ["A Bader charge is not an oxidation state: in a salt it's usually smaller, and in an alloy it also counts how the atoms share the space.", "Our own script averages the atoms' charges, and gives any maximum of the density on a bond between two like atoms of a non-metal or metalloid to those atoms.", "The values leave out spin–orbit coupling.", "The remaining notes are on the crystal's structure and ground state.", "The gap of a halide in r²SCAN+rVV10 is typically 25 to 35% too narrow, by our tests.", "With spin–orbit coupling a gap in r²SCAN+rVV10 is usually too narrow, so it needn't be nearer the real one than the gap without."], "values": {"mean_charges_e": {"K": 0.83, "I": -0.82, "Br": -0.84}, "mean_basin_volumes_Å3": {"K": 22.3, "I": 59.8, "Br": 49.0}}, "structure": {"cell": {"a": 4.732, "c": 11.6}, "sites": [["K", "1a", 0, 0, 0], ["K", "2d", "1/3", "2/3", 0.3168], ["I", "1b", 0, 0, 0.5], ["Br", "2d", "1/3", "2/3", 0.8417]], "relaxed_in": "r²SCAN+rVV10", "starting_structure": "a calculated one from the Open Quantum Materials Database"}, "ground_state": {"method": "r²SCAN+rVV10", "program": "our DFT code", "energy_above_hull_meV_per_atom": 5, "magnetic_order": "none"}, "run_times": {"this_property": ["Our DFT code, r²SCAN+rVV10 single point with Bader charges (6 atoms, 243 k-points): 16 s on 4 vCPUs (Intel Xeon)."]}}